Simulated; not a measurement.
{"material": "amorphous Sb₃₁As₁₉Se₅₀", "nominal_atomic_percent": {"As": 19.0, "Sb": 31.0, "Se": 50.0}, "how_its_cells_were_made": "A learned potential (a NEP) cooled 6 melts of about 100 atoms (starting temperature 1200 K) at 0.7 K/ps, under 0.3 GPa, and another, PET-MAD, annealed them. VASP, in r²SCAN+rVV10 without spin, then relaxed each glass's atoms and volume at 0 K. The melts were cooled under a load, which was chosen to bring six trial glasses near their measured densities. So fast a quench leaves more disorder than a real glass has, and the composition may really crystallise or unmix.", "cell": "Number 6 of 6. One cell's values scatter about the glass's.", "atoms_in_the_cell": {"As": 19, "Sb": 31, "Se": 50}, "structure": {"method": "A learned potential's quench, last relaxed in r²SCAN+rVV10 by our DFT code.", "cubic_cell_side_angstrom": 14.466, "positions_angstrom": {"As": [[6.45, 8.96, 8.27], [11.68, 11.07, 13.96], [8.62, 4.56, 0.42], [5.39, 6.43, 0.43], [0.8, 8.38, 7.9], [7.51, 1.42, 0.2], [0.24, 7.18, 11.36], [10.03, 12.73, 13.22], [0.16, 6.47, 1.05], [2.27, 13.05, 1.06], [12.4, 7.47, 0.44], [4.69, 4.11, 0.77], [7.6, 6.53, 13.81], [8.72, 2.88, 13.11], [5.19, 7.72, 11.26], [6.87, 3.28, 1.68], [7.95, 0.09, 6.62], [0.1, 3.92, 1.22], [1.43, 3.93, 10.34]], "Sb": [[4.72, 0.77, 13.71], [5.71, 11.54, 7.77], [11.79, 3.99, 1.06], [2.25, 13.03, 10.28], [13.53, 1.62, 11.59], [10.31, 0.12, 0.89], [4.33, 9.82, 4.91], [1.95, 0.17, 4.05], [8.45, 9.36, 10.05], [8.18, 8.95, 6.25], [9.59, 3.15, 4.08], [12.64, 5.76, 4.06], [8.22, 11.67, 0.45], [10.52, 6.26, 7.39], [5.73, 13.45, 2.69], [14.16, 9.85, 11.52], [13.5, 13.06, 7.3], [5.69, 12.19, 11.56], [6.89, 5.62, 11.41], [13.74, 4.55, 8.69], [13.83, 12.61, 13.39], [1.81, 1.14, 6.8], [10.47, 1.7, 8.36], [4.2, 6.55, 7.12], [12.62, 12.79, 3.45], [10.16, 9.71, 3.05], [6.56, 1.9, 9.61], [2.52, 5.03, 3.98], [4.63, 9.59, 1.27], [10.72, 12.62, 9.79], [5.64, 4.07, 6.56]], "Se": [[14.27, 10.35, 9.01], [9.38, 12.49, 2.65], [4.09, 13.26, 4.69], [6.62, 9.41, 12.23], [8.45, 6.38, 5.86], [12.7, 10.28, 2.92], [1.83, 5.64, 6.4], [11.81, 5.74, 13.44], [0.25, 3.85, 12.4], [10.25, 9.11, 7.8], [2.6, 9.72, 7.05], [5.08, 7.32, 4.81], [13.19, 13.5, 9.94], [4.46, 1.09, 1.91], [1.98, 0.13, 13.73], [9.27, 9.31, 0.62], [3.83, 7.01, 13.11], [4.72, 3.64, 8.99], [6.4, 10.15, 3.02], [2.04, 7.47, 9.8], [10.84, 12.89, 7.18], [4.32, 0.03, 10.76], [13.65, 1.08, 6.54], [11.07, 3.74, 6.13], [0.59, 12.4, 4.29], [8.47, 3.34, 8.5], [5.78, 0.68, 7.44], [10.9, 7.09, 2.38], [12.4, 7.41, 5.97], [0.34, 3.51, 3.6], [2.65, 9.72, 2.91], [11.63, 9.65, 11.98], [0.22, 7.21, 3.29], [7.36, 12.49, 9.59], [8.92, 6.78, 10.32], [7.47, 12.29, 5.84], [11.14, 2.2, 13.62], [9.71, 0.45, 10.54], [4.51, 12.18, 0.52], [7.75, 1.31, 4.54], [2.15, 13.15, 7.63], [13.07, 14.05, 1.09], [1.02, 1.58, 9.89], [12.93, 6.77, 9.8], [11.95, 3.25, 10.1], [4.06, 3.03, 4.77], [11.53, 1.8, 3.1], [0.97, 11.14, 0.31], [4.5, 3.25, 13.0], [3.81, 10.87, 10.35]]}}, "density": {"method": "The volume that VASP's r²SCAN+rVV10 gave after the learned potential's quench.", "known_error": "It was about 4% under the measured density in 32 chalcogenide glasses and films.", "g_per_cm3": 5.02}, "thermal_conductivity": {"method": "Calculated by the harmonic theory of Allen and Feldman, in r²SCAN+rVV10 without spin, by our plane-wave PAW DFT code. That relaxed the cell's atoms again at its volume, to 0.003 eV/Å, and found its force constants by perturbation theory, at 300 eV and Γ. They were interpolated to 4×4×4 wavevectors, with the long-ranged forces of the Born charges. A mode's diffusivity sums its couplings to the others by the heat flux, and we gave that sum's delta function a Gaussian's standard deviation of 0.35 meV, which is four spacings of the lower half of the modes. The modes have Bose–Einstein statistics, and the structure is frozen at every temperature. Anharmonicity, the long free paths of sound waves, any electrons' heat and a film's interfaces are left out.", "known_error": "It usually reads low, and it failed its check on changes. For about 35 chalcogenide glasses and films at room temperature, it gave a median of about 0.75 of the measured value, and 0.6 to 1.15 for eight in ten. Most bulk selenides read about 0.7, as did Ge₂Sb₂Te₅, the best-measured film, while one laboratory's films and two Te-rich glasses mostly read high. It followed the changes among bulk Ge–Ga–Se glasses, but among like tellurides it did worse than assuming none. Other temperatures are unchecked, and many such glasses soften or crystallise below 600 K.", "cautions": ["Some of these results are doubtful; see the notes after them."], "at_300_k_w_per_m_k": 0.149, "along_x_y_and_z_at_300_k_w_per_m_k": [0.163, 0.162, 0.123], "by_temperature_w_per_m_k": {"100 K": 0.135, "150 K": 0.143, "200 K": 0.147, "250 K": 0.148, "300 K": 0.149, "400 K": 0.15, "500 K": 0.151, "600 K": 0.151}, "notes_on_the_results": {"cautions": ["In this cell, some interpolated modes away from Γ are imaginary, and are left out.", "In this cell, halving or doubling the Gaussian changes the value at 300 K by 18%.", "In this cell, halving or doubling the Gaussian changes the value at 100 K by 21%."]}}, "dielectric_response": {"method": "Perturbation theory in r²SCAN+rVV10 by our DFT code, on one shifted k-point, with the ions' part from the harmonic modes at Γ. One soft mode can dominate that part in a cell.", "known_error": "These weren't checked against measurements, and defect levels in a quenched cell's gap can inflate them. In 99 chalcogenide cells the electronic constant was a median 6% above that of a method in VASP, and the static one 9%. In this cell, the program warned that the k-points may be too few for this response.", "electronic_dielectric_constant": 10.7, "static_dielectric_constant": 30.6, "mean_born_charges_e": {"As": 0.51, "Sb": 2.77, "Se": -1.91}}, "run_times": ["r²SCAN+rVV10 relaxation, perturbation theory with a field and Allen–Feldman sums in our DFT code (100 atoms): 1,517 s on 16 vCPUs (AMD EPYC)."]}